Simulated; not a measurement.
{"formula": "ScNi2RuB", "space_group": "P4/mmm", "property": "relaxed structure and formation energy", "method": {"name": "r²SCAN", "program": "dft", "known_error": "On alloys and other crystals with few anions or none in our tests, it missed measured formation enthalpies by 0.05 eV per atom and volumes by 1.5% on average. Its competing phases and elements may have used any of our builds. Put on one zero, their energies agreed within 0.13 meV per atom in nine of ten, but about one magnetic run in fifty ended in another state."}, "notes": ["A learned potential took the relaxation's first steps, and DFT finished it. No distortion of lower symmetry was looked for, except any that an order of spins or orbitals brings, so the crystal may be unstable against one.", "The hull is built from a list of measured and predicted phases of these elements, in the same method. Most of those were relaxed by a learned potential and then loosely by DFT, which in a few left the potential's cell as it was.", "In our tests the cohesive energies of 22 transition metals missed by 0.4 eV per atom on average, and a compound carries its elements' errors in proportion.", "The states at the Fermi level are averaged over about 0.1 eV.", "Our list of phases has no other structure of this formula, so none was compared."], "structure": {"cell": {"a": 3.871, "c": 4.078}, "sites": [["Sc", "1a", 0, 0, 0], ["Ni", "2e", 0, 0.5, 0.5], ["Ru", "1c", 0.5, 0.5, 0], ["B", "1d", 0.5, 0.5, 0.5]], "relaxed_in": "r²SCAN", "before_relaxation": {"source": "a calculated one from the Open Quantum Materials Database", "space_group": "P4/mmm", "cell": {"a": 3.902, "c": 4.107}, "sites": [["Sc", "1a", 0, 0, 0], ["Ni", "2e", 0, 0.5, 0.5], ["Ru", "1c", 0.5, 0.5, 0], ["B", "1d", 0.5, 0.5, 0.5]]}}, "values": {"formation_energy_eV_per_atom": -0.513, "energy_above_hull_meV_per_atom": 30, "cohesive_energy_eV_per_atom": 5.68, "band_gap_eV": 0.0, "states_at_fermi_level_per_eV_per_atom": 0.11, "unenhanced_sommerfeld_coefficient_mJ_per_K2_per_mol_of_atoms": 0.26, "density_g_per_cm3": 7.45, "volume_Å3_per_atom": 12.22, "magnetic_order": "none", "dimensions_of_bonding": 3, "is_polar": false, "nearest_neighbours_Å": {"Ni–B": 1.94, "Ru–B": 2.04, "Sc–Ru": 2.74}, "neighbours": {"Sc": "4 Ru at 2.74 Å and 8 Ni at 2.81 Å [cuboctahedron]", "Ni": "2 B at 1.94 Å (180° apart), 4 Ni at 2.74 Å, 4 Sc at 2.81 Å and 4 Ru at 2.81 Å", "Ru": "2 B at 2.04 Å (180° apart), 4 Sc at 2.74 Å and 8 Ni at 2.81 Å", "B": "4 Ni at 1.94 Å and 2 Ru at 2.04 Å [BNi₄Ru₂ octahedron]"}, "shortest_distances_of_other_pairs_Å": {"Sc–Sc": 3.87, "Ru–Ru": 3.87}, "lowest_mixture_of_other_formulas": [{"formula": "Sc2Ni6B", "space_group": "Fm-3m", "share_of_atoms": 0.6, "formation_energy_eV_per_atom": -0.487, "structure_is_from": "OQMD"}, {"formula": "Sc2Ru5B4", "space_group": "Pbam", "share_of_atoms": 0.367, "formation_energy_eV_per_atom": -0.683, "structure_is_from": "the Materials Project"}, {"formula": "Ru", "share_of_atoms": 0.033}], "energy_above_that_mixture_meV_per_atom": 30}, "notes_on_the_results": {"notes": ["The formation energy is relative to hcp Sc (ferromagnetic in r²SCAN, unlike the real metal; the moments lower that metal by about 40 meV per Sc atom), ferromagnetic fcc Ni, hcp Ru and α-rhombohedral B.", "No lower state came from starting with parallel spins.", "It has no gap, as the valence and conduction bands overlap, by at least 0.33 eV."]}, "run_times": {"relaxation_and_ground_state": ["The learned potential PET-OMat, first guess at the structure, which DFT may not use (5 atoms): 9 s on 4 vCPUs (AMD EPYC).", "r²SCAN single point, 5 runs (5 atoms): from 5 s (500 k-points, light settings) to 10 s (500 k-points, spin-polarised, light settings) on 4 vCPUs (AMD EPYC), summing to 37 s.", "r²SCAN relaxation (5 atoms, 588 k-points, 5 steps): 11 s on 4 vCPUs (AMD EPYC).", "r²SCAN single point with band energies, 3 runs (5 atoms, 686 k-points): from 7 s (bands at 24 k-points) to 13 s (bands at 307 k-points) on 4 vCPUs (AMD EPYC), summing to 27 s.", "r²SCAN single point with band energies (5 atoms, 686 k-points, bands at 1,010 k-points): 8 s on 16 vCPUs (AMD EPYC).", "Together these used 7.7 vCPU-minutes."]}}